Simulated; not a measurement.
{"formula": "La5Sc4In4", "space_group": "I4/m", "property": "a calculation that gave no result", "of": {"calculation": "magnetocrystalline anisotropy", "settings": {"functional": "r2SCAN", "self-consistent": false}}, "method": {"name": "magnetocrystalline anisotropy, for the crystal as relaxed in r²SCAN", "program": "dft"}, "notes": ["The remaining notes are on the crystal's structure and ground state.", "r²SCAN can give a metal moments that are too large, or that the real one lacks, and can choose the wrong order."], "structure": {"cell": {"a": 13.035, "c": 4.739}, "sites": [["La", "2a", 0, 0, 0], ["La", "8h", 0.2948, 0.3664, 0], ["Sc", "8h", 0.1019, 0.5751, 0], ["In", "8h", 0.0568, 0.2555, 0]], "relaxed_in": "r²SCAN", "starting_structure": "a calculated one from the Alexandria database"}, "ground_state": {"method": "r²SCAN", "program": "dft", "energy_above_hull_meV_per_atom": 40, "magnetic_order": "ferromagnetic"}, "notes_on_the_results": {"notes": ["The anisotropy is not settled, since the spins' response to spin–orbit coupling could not be solved."]}, "run_times": {"this_calculation": ["r²SCAN single point with force-theorem magnetic anisotropy, stopped by an error (13 atoms, 135 k-points, spin-polarised): 3.0 min on 16 vCPUs (AMD EPYC)."]}}